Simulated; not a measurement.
{"series": "The ions of Fe(O)X2, in the gas", "what_changes": "the ligand X", "about": "These values are gathered from the members' own records, and the series may have further members that aren't given here. A pair of members is compared in the methods that have both. The methods disagree on it if two put it in opposite orders, each by more than any stated margin, and it's otherwise too close to tell if one is within that margin. Signs are counted likewise. A percentage is null where the mean size is within the margin. Agreement between methods doesn't show that they're right.", "quantities": [{"quantity": "the vertical ionisation energy, in eV", "methods_and_checks": ["Single points in PySCF, in a triple-zeta basis with diffuse functions (quadruple zeta for CCSD(T)), on ωB97X-D3(BJ) structures, with a shared spin–orbit shift and, unless the value is vertical, zero-point energy. A member may never have been made. The check that follows covers only the members that are marked as within it. On 24 measured vertical ionisation energies of transition metals' compounds (d⁰ and d¹⁰ halides and oxides, metallocenes and two carbonyls), ωB97M-V is off by a mean of 0.22 eV (2.3%), which passes the limit of 5% that was set beforehand, as do its trends."], "members": [{"member": "FeOF2 (X = F)", "note": "In ωB97M-V, FeOF2⁺ at the neutral's structure is a mixture of spins (⟨S²⟩ is 4.49, against 3.75 for a pure quartet), and no energy is corrected for that. In the reference determinant of B2GP-PLYP-D3(BJ), FeOF2 is a mixture of spins (⟨S²⟩ is 6.86, against 6.00 for a pure quintet), which makes B2GP-PLYP-D3(BJ) less sure. Its own record has more doubts.", "ωB97M-V": 11.92, "PBE0-D3(BJ)": 11.77, "r²SCAN-D4": 11.38, "B2GP-PLYP-D3(BJ)": 11.71, "CCSD(T)": 11.97}, {"member": "FeOCl2 (X = Cl)", "note": "In ωB97M-V, FeOCl2⁺ at the neutral's structure is a mixture of spins (⟨S²⟩ is 4.40, against 3.75 for a pure quartet), and no energy is corrected for that. In the reference determinant of B2GP-PLYP-D3(BJ), FeOCl2 is a mixture of spins (⟨S²⟩ is 6.64, against 6.00 for a pure quintet), which makes B2GP-PLYP-D3(BJ) less sure.", "ωB97M-V": 11.0, "PBE0-D3(BJ)": 10.77, "r²SCAN-D4": 10.35, "B2GP-PLYP-D3(BJ)": 10.84, "CCSD(T)": 10.86}, {"member": "FeOBr2 (X = Br)", "note": "In ωB97M-V, FeOBr2⁺ at the neutral's structure is a mixture of spins (⟨S²⟩ is 4.38, against 3.75 for a pure quartet), and no energy is corrected for that. In the reference determinant of B2GP-PLYP-D3(BJ), FeOBr2 is a mixture of spins (⟨S²⟩ is 6.63, against 6.00 for a pure quintet), which makes B2GP-PLYP-D3(BJ) less sure.", "ωB97M-V": 10.53, "PBE0-D3(BJ)": 10.25, "r²SCAN-D4": 9.83, "B2GP-PLYP-D3(BJ)": 10.42, "CCSD(T)": 10.34}, {"member": "FeO(OH)2 (X = OH, hydroxo)", "note": "In ωB97M-V, FeO(OH)2⁺ at the neutral's structure is a mixture of spins (⟨S²⟩ is 4.41, against 3.75 for a pure quartet), and no energy is corrected for that. In the reference determinant of B2GP-PLYP-D3(BJ), FeO(OH)2 is a mixture of spins (⟨S²⟩ is 6.60, against 6.00 for a pure quintet), which makes B2GP-PLYP-D3(BJ) less sure.", "ωB97M-V": 10.46, "PBE0-D3(BJ)": 10.29, "r²SCAN-D4": 9.99, "B2GP-PLYP-D3(BJ)": 10.09, "CCSD(T)": 10.38}], "agreement": {"margin": 0.05, "all methods": {"on_each_member's_sign": {"agree": 4, "disagree": 0}, "on_each_pair's_order": {"agree": 5, "disagree": 1}}, "PBE0-D3(BJ) against ωB97M-V": {"on_each_member's_sign": {"agree": 4, "disagree": 0}, "on_each_pair's_order": {"agree": 5, "disagree": 0, "too_close_to_tell": 1}, "mean_difference": -0.208, "mean_absolute_difference_as_percent_of_the_mean_size": 1.9, "mean_absolute_difference_in_changes_between_members_as_percent_of_their_mean_size": 9.3}, "r²SCAN-D4 against ωB97M-V": {"on_each_member's_sign": {"agree": 4, "disagree": 0}, "on_each_pair's_order": {"agree": 5, "disagree": 1}, "mean_difference": -0.59, "mean_absolute_difference_as_percent_of_the_mean_size": 5.4, "mean_absolute_difference_in_changes_between_members_as_percent_of_their_mean_size": 16.5}, "B2GP-PLYP-D3(BJ) against ωB97M-V": {"on_each_member's_sign": {"agree": 4, "disagree": 0}, "on_each_pair's_order": {"agree": 6, "disagree": 0}, "mean_difference": -0.212, "mean_absolute_difference_as_percent_of_the_mean_size": 1.9, "mean_absolute_difference_in_changes_between_members_as_percent_of_their_mean_size": 17.1}, "CCSD(T) against ωB97M-V": {"on_each_member's_sign": {"agree": 4, "disagree": 0}, "on_each_pair's_order": {"agree": 5, "disagree": 0, "too_close_to_tell": 1}, "mean_difference": -0.09, "mean_absolute_difference_as_percent_of_the_mean_size": 1.0, "mean_absolute_difference_in_changes_between_members_as_percent_of_their_mean_size": 16.1}}}, {"quantity": "the adiabatic ionisation energy, in eV", "methods_and_checks": ["Single points in PySCF, in a triple-zeta basis with diffuse functions (quadruple zeta for CCSD(T)), on ωB97X-D3(BJ) structures, with a shared spin–orbit shift and, unless the value is vertical, zero-point energy. A member may never have been made. Each ion has the lowest form that any start reached. Other isomers weren't searched for, and may lie lower. The check that follows covers only the members that are marked as within it. On 23 measured adiabatic ionisation energies of transition metals' compounds (small oxides, carbonyls, Cp compounds and three monofluorides), ωB97M-V is off by a mean of 0.22 eV (2.9%), which passes the limit of 5% that was set beforehand, as do its trends."], "members": [{"member": "FeOF2 (X = F)", "note": "The methods disagree on the spin of FeOF2⁺: the sextet is lower in B2GP-PLYP-D3(BJ), by up to 0.66 eV. The relaxed FeOF2⁺ is taken as the quartet in every method. In the reference determinant of B2GP-PLYP-D3(BJ), FeOF2 is a mixture of spins (⟨S²⟩ is 6.86, against 6.00 for a pure quintet), which makes B2GP-PLYP-D3(BJ) less sure. Its own record has more doubts.", "ωB97M-V": 11.72, "PBE0-D3(BJ)": 11.56, "r²SCAN-D4": 11.23, "B2GP-PLYP-D3(BJ)": 11.49, "CCSD(T)": 11.81}, {"member": "FeOCl2 (X = Cl)", "note": "FeOCl2⁺ has 1 new O–Cl contact at a bonding distance (1.67 Å). So this value isn't comparable with an intact ion's. ωB97M-V is 0.40 eV from CCSD(T) for this value, so the main value is unsure. In r²SCAN-D4 the adiabatic ionisation energy is above the vertical one, by up to 0.14 eV in electronic energy, which a method's own lowest structures and states couldn't give. These are single points on ωB97X-D3(BJ)'s, so at least one of the two values is poor there. Its own record has more doubts.", "ωB97M-V": 9.94, "PBE0-D3(BJ)": 10.0, "r²SCAN-D4": 10.49, "B2GP-PLYP-D3(BJ)": 9.53, "CCSD(T)": 10.34}, {"member": "FeOBr2 (X = Br)", "note": "FeOBr2⁺ has 1 new O–Br contact at a bonding distance (1.81 Å). So this value isn't comparable with an intact ion's. In the reference determinant of B2GP-PLYP-D3(BJ), FeOBr2 is a mixture of spins (⟨S²⟩ is 6.63, against 6.00 for a pure quintet), which makes B2GP-PLYP-D3(BJ) less sure.", "ωB97M-V": 9.37, "PBE0-D3(BJ)": 9.45, "r²SCAN-D4": 9.92, "B2GP-PLYP-D3(BJ)": 8.9, "CCSD(T)": 9.69}, {"member": "FeO(OH)2 (X = OH, hydroxo)", "note": "The methods disagree on the spin of FeO(OH)2⁺: the sextet is lower in B2GP-PLYP-D3(BJ), by up to 0.30 eV. The relaxed FeO(OH)2⁺ is taken as the quartet in every method. In the reference determinant of B2GP-PLYP-D3(BJ), FeO(OH)2 is a mixture of spins (⟨S²⟩ is 6.60, against 6.00 for a pure quintet), which makes B2GP-PLYP-D3(BJ) less sure. Its own record has more doubts.", "ωB97M-V": 10.19, "PBE0-D3(BJ)": 10.04, "r²SCAN-D4": 9.74, "B2GP-PLYP-D3(BJ)": 9.8, "CCSD(T)": 10.11}], "agreement": {"margin": 0.05, "all methods": {"on_each_member's_sign": {"agree": 4, "disagree": 0}, "on_each_pair's_order": {"agree": 4, "disagree": 2}}, "PBE0-D3(BJ) against ωB97M-V": {"on_each_member's_sign": {"agree": 4, "disagree": 0}, "on_each_pair's_order": {"agree": 5, "disagree": 0, "too_close_to_tell": 1}, "mean_difference": -0.0425, "mean_absolute_difference_as_percent_of_the_mean_size": 1.1, "mean_absolute_difference_in_changes_between_members_as_percent_of_their_mean_size": 12.7}, "r²SCAN-D4 against ωB97M-V": {"on_each_member's_sign": {"agree": 4, "disagree": 0}, "on_each_pair's_order": {"agree": 4, "disagree": 2}, "mean_difference": 0.04, "mean_absolute_difference_as_percent_of_the_mean_size": 4.9, "mean_absolute_difference_in_changes_between_members_as_percent_of_their_mean_size": 56.4}, "B2GP-PLYP-D3(BJ) against ωB97M-V": {"on_each_member's_sign": {"agree": 4, "disagree": 0}, "on_each_pair's_order": {"agree": 6, "disagree": 0}, "mean_difference": -0.375, "mean_absolute_difference_as_percent_of_the_mean_size": 3.6, "mean_absolute_difference_in_changes_between_members_as_percent_of_their_mean_size": 10.1}, "CCSD(T) against ωB97M-V": {"on_each_member's_sign": {"agree": 4, "disagree": 0}, "on_each_pair's_order": {"agree": 5, "disagree": 1}, "mean_difference": 0.183, "mean_absolute_difference_as_percent_of_the_mean_size": 2.2, "mean_absolute_difference_in_changes_between_members_as_percent_of_their_mean_size": 22.9}}}, {"quantity": "the adiabatic electron affinity, in eV", "methods_and_checks": ["Single points in PySCF, in a triple-zeta basis with diffuse functions (quadruple zeta for CCSD(T)), on ωB97X-D3(BJ) structures, with a shared spin–orbit shift and, unless the value is vertical, zero-point energy. A member may never have been made. Each ion has the lowest form that any start reached. Other isomers weren't searched for, and may lie lower. The check that follows covers only the members that are marked as within it. On 36 measured adiabatic electron affinities of transition metals' compounds (mostly oxides and carbonyls, with only two halides), ωB97M-V is off by a mean of 0.20 eV (9.8%), which passes the limit of 12% that was set beforehand, as do its trends."], "members": [{"member": "FeOF2 (X = F)", "note": "The double hybrid lies 1.10 eV outside the other functionals' range for this value. Either side may be wrong, as where one determinant describes a species badly. In B2GP-PLYP-D3(BJ) the adiabatic affinity is above the vertical detachment energy, by up to 0.40 eV in electronic energy, which a method's own lowest structures and states couldn't give. These are single points on ωB97X-D3(BJ)'s, so at least one of the two values is poor there. Its own record has more doubts.", "ωB97M-V": 3.83, "PBE0-D3(BJ)": 3.61, "r²SCAN-D4": 3.1, "B2GP-PLYP-D3(BJ)": 4.92, "CCSD(T)": 3.7}, {"member": "FeOCl2 (X = Cl)", "note": "In the reference determinant of B2GP-PLYP-D3(BJ), FeOCl2 is a mixture of spins (⟨S²⟩ is 6.64, against 6.00 for a pure quintet), which makes B2GP-PLYP-D3(BJ) less sure.", "ωB97M-V": 4.27, "PBE0-D3(BJ)": 4.01, "r²SCAN-D4": 3.54, "B2GP-PLYP-D3(BJ)": 4.69, "CCSD(T)": 4.11}, {"member": "FeOBr2 (X = Br)", "note": "In the reference determinant of B2GP-PLYP-D3(BJ), FeOBr2 is a mixture of spins (⟨S²⟩ is 6.63, against 6.00 for a pure quintet), which makes B2GP-PLYP-D3(BJ) less sure.", "ωB97M-V": 4.34, "PBE0-D3(BJ)": 4.05, "r²SCAN-D4": 3.58, "B2GP-PLYP-D3(BJ)": 4.62, "CCSD(T)": 4.17}, {"member": "FeO(OH)2 (X = OH, hydroxo)", "note": "The double hybrid lies 0.80 eV outside the other functionals' range for this value. Either side may be wrong, as where one determinant describes a species badly. In the reference determinant of B2GP-PLYP-D3(BJ), FeO(OH)2 is a mixture of spins (⟨S²⟩ is 6.60, against 6.00 for a pure quintet), which makes B2GP-PLYP-D3(BJ) less sure.", "ωB97M-V": 2.85, "PBE0-D3(BJ)": 2.59, "r²SCAN-D4": 2.09, "B2GP-PLYP-D3(BJ)": 3.65, "CCSD(T)": 2.74}], "agreement": {"margin": 0.05, "all methods": {"on_each_member's_sign": {"agree": 4, "disagree": 0}, "on_each_pair's_order": {"agree": 3, "disagree": 3}}, "PBE0-D3(BJ) against ωB97M-V": {"on_each_member's_sign": {"agree": 4, "disagree": 0}, "on_each_pair's_order": {"agree": 5, "disagree": 0, "too_close_to_tell": 1}, "mean_difference": -0.258, "mean_absolute_difference_as_percent_of_the_mean_size": 6.7, "mean_absolute_difference_in_changes_between_members_as_percent_of_their_mean_size": 4.3}, "r²SCAN-D4 against ωB97M-V": {"on_each_member's_sign": {"agree": 4, "disagree": 0}, "on_each_pair's_order": {"agree": 5, "disagree": 0, "too_close_to_tell": 1}, "mean_difference": -0.745, "mean_absolute_difference_as_percent_of_the_mean_size": 19.5, "mean_absolute_difference_in_changes_between_members_as_percent_of_their_mean_size": 2.4}, "B2GP-PLYP-D3(BJ) against ωB97M-V": {"on_each_member's_sign": {"agree": 4, "disagree": 0}, "on_each_pair's_order": {"agree": 3, "disagree": 3}, "mean_difference": 0.648, "mean_absolute_difference_as_percent_of_the_mean_size": 16.9, "mean_absolute_difference_in_changes_between_members_as_percent_of_their_mean_size": 57.2}, "CCSD(T) against ωB97M-V": {"on_each_member's_sign": {"agree": 4, "disagree": 0}, "on_each_pair's_order": {"agree": 6, "disagree": 0}, "mean_difference": -0.142, "mean_absolute_difference_as_percent_of_the_mean_size": 3.7, "mean_absolute_difference_in_changes_between_members_as_percent_of_their_mean_size": 4.3}}}, {"quantity": "the peak of the total cross section for ionisation by electrons, in Å²", "methods_and_checks": ["The binary-encounter-Bethe (BEB) model, on PySCF's Hartree–Fock orbitals with its threshold moved to DFT's ionisation energy, or on G₀W₀'s levels from ωB97X-D3(BJ). Both have core potentials beyond Ne. On 1 measured peak cross section of a transition metal's compound, BEB on Hartree–Fock's levels is off by 0.30 Å² (2.0%), but that is too few to judge."], "members": [{"member": "FeOF2 (X = F)", "note": "In the reference determinant of B2GP-PLYP-D3(BJ), FeOF2 is a mixture of spins (⟨S²⟩ is 6.86, against 6.00 for a pure quintet), which makes B2GP-PLYP-D3(BJ) less sure. In B2GP-PLYP-D3(BJ), FeOF2 slid away from the electronic state that it started in.", "BEB on Hartree–Fock's levels": 5.73, "BEB on G₀W₀'s levels": 7.12}, {"member": "FeOCl2 (X = Cl)", "note": "In the reference determinant of B2GP-PLYP-D3(BJ), FeOCl2 is a mixture of spins (⟨S²⟩ is 6.64, against 6.00 for a pure quintet), which makes B2GP-PLYP-D3(BJ) less sure.", "BEB on Hartree–Fock's levels": 9.67, "BEB on G₀W₀'s levels": 11.1}, {"member": "FeOBr2 (X = Br)", "note": "Hartree–Fock's electronic state is only partly like DFT's, so the sum on its levels is rougher than usual. In the reference determinant of B2GP-PLYP-D3(BJ), FeOBr2 is a mixture of spins (⟨S²⟩ is 6.63, against 6.00 for a pure quintet), which makes B2GP-PLYP-D3(BJ) less sure.", "BEB on Hartree–Fock's levels": 11.4, "BEB on G₀W₀'s levels": 12.6}, {"member": "FeO(OH)2 (X = OH, hydroxo)", "note": "In the reference determinant of B2GP-PLYP-D3(BJ), FeO(OH)2 is a mixture of spins (⟨S²⟩ is 6.60, against 6.00 for a pure quintet), which makes B2GP-PLYP-D3(BJ) less sure.", "BEB on Hartree–Fock's levels": 7.54, "BEB on G₀W₀'s levels": 9.13}], "agreement": {"BEB on G₀W₀'s levels against BEB on Hartree–Fock's levels": {"on_each_member's_sign": {"agree": 4, "disagree": 0}, "on_each_pair's_order": {"agree": 6, "disagree": 0}, "mean_difference": 1.4, "mean_absolute_difference_as_percent_of_the_mean_size": 16.3, "mean_absolute_difference_in_changes_between_members_as_percent_of_their_mean_size": 6.3}}}, {"quantity": "the mean static electronic polarisability, in Å³", "methods_and_checks": ["ωB97M-V without its VV10 term, in PySCF, with all electrons in x2c-TZVPPall and diffuse functions. The polarisability is the electronic part alone, from the dipole in small static fields. The check that follows covers only the members that are marked as within it. On 16 measured polarisabilities (of hydrides, halides, three metallocenes and OsO4), ωB97M-V is off by a mean of 0.31 Å³ (3.6%), which passes the limit of 6% that was set beforehand, as do its trends."], "members": [{"member": "FeOF2 (X = F)", "note": "In the reference determinant of B2GP-PLYP-D3(BJ), FeOF2 is a mixture of spins (⟨S²⟩ is 6.86, against 6.00 for a pure quintet), which makes B2GP-PLYP-D3(BJ) less sure. In B2GP-PLYP-D3(BJ), FeOF2 slid away from the electronic state that it started in.", "ωB97M-V": 4.8}, {"member": "FeOCl2 (X = Cl)", "note": "In the reference determinant of B2GP-PLYP-D3(BJ), FeOCl2 is a mixture of spins (⟨S²⟩ is 6.64, against 6.00 for a pure quintet), which makes B2GP-PLYP-D3(BJ) less sure.", "ωB97M-V": 9.82}, {"member": "FeOBr2 (X = Br)", "note": "In the reference determinant of B2GP-PLYP-D3(BJ), FeOBr2 is a mixture of spins (⟨S²⟩ is 6.63, against 6.00 for a pure quintet), which makes B2GP-PLYP-D3(BJ) less sure.", "ωB97M-V": 12.6}, {"member": "FeO(OH)2 (X = OH, hydroxo)", "note": "In the reference determinant of B2GP-PLYP-D3(BJ), FeO(OH)2 is a mixture of spins (⟨S²⟩ is 6.60, against 6.00 for a pure quintet), which makes B2GP-PLYP-D3(BJ) less sure.", "ωB97M-V": 6.7}]}]}